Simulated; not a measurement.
{"formula": "Cu2MgV2O8", "space_group": "C2/m", "property": "magnetic ground state among collinear orders", "method": {"name": "r²SCAN+U (U = 3 eV on Cu and 1 eV on V)", "program": "dft", "known_error": "It can choose the wrong order, or give one to a crystal that really has none, and on three antiferromagnets of divalent Cu in our tests, r²SCAN with a U made the strongest coupling 1.3 to 1.9 times the measured one. Its competing phases and elements may have used any of our builds. Put on one zero, their energies agreed within 0.13 meV per atom in nine of ten, but about one magnetic run in fifty ended in another state."}, "notes": ["The moments are spins alone, and a site's is that within a sphere whose radius is about 0.4 of its atom's shortest bond.", "A label such as O1 counts that element's sites, in the structure's order.", "In our tests on ten oxides and oxychlorides of divalent Cu, the gap in r²SCAN with a U missed measured ones by 0.4 eV on average, and was from 1.0 too narrow to 0.4 too wide."], "caution": "Some of these results are doubtful; see the notes after them.", "values": {"magnetic_order": "antiferromagnetic", "kind_of_order_is_decided_in_this_method": true, "net_moment_μB_per_formula_unit": 0.0, "site_moments_μB": {"Cu": [0.72, -0.72], "O1": [0.11, -0.11, 0.0], "O2": [0.1, -0.1, 0.0]}, "list_of_orders": [{"order": "the ground state's order (spins opposed in half of the Cu–Cu pairs at 2.91 Å, half at 5.12 Å and half at 5.45 Å)", "energy_meV_per_magnetic_atom": -0.7}, {"order": "parallel spins", "energy_meV_per_magnetic_atom": 0}, {"order": "spins opposed in none of the Cu–Cu pairs at 2.91 Å, all at 5.12 Å and all at 5.45 Å", "energy_meV_per_magnetic_atom": 0.0}, {"order": "spins opposed in none of the Cu–Cu pairs at 2.91 Å, all at 5.12 Å and none at 5.45 Å", "energy_meV_per_magnetic_atom": 0.2}, {"order": "spins opposed in all of the Cu–Cu pairs at 2.91 Å, all at 5.12 Å and none at 5.45 Å", "energy_meV_per_magnetic_atom": 6.4}]}, "structure": {"cell": {"a": 10.237, "b": 5.817, "c": 5.589, "beta": 119.05}, "sites": [["Cu", "4e", 0.25, 0.25, 0], ["Mg", "2c", 0, 0, 0.5], ["V", "4i", 0.3654, 0, 0.6122], ["O", "4i", 0.2352, 0, 0.7535], ["O", "4i", 0.2675, 0, 0.2544], ["O", "8j", 0.0274, 0.2672, 0.2822]], "relaxed_in": "r²SCAN+U (U = 3 eV on Cu and 1 eV on V)", "starting_structure": "a calculated one from the Materials Project"}, "ground_state": {"method": "r²SCAN+U", "program": "dft", "energy_above_hull_meV_per_atom": 21}, "notes_on_the_results": {"notes": ["By their coarse meshes of k-points, the list's energies can be several meV off.", "The crystal's relaxation moved far from the starting structure.", "The crystal lies 21 meV per atom above another structure of this formula, a measured one (COD 2002785) in space group P2_1/c.", "Spins are opposed in half of the Cu–Cu pairs at 2.91 Å. The spins form (1 1 −1) layers 2.0 Å apart, two up and two down.", "This is the lowest state found from 16 collinear starts. The list's distances and energies, per Cu, are from rougher runs with fewer k-points, on the structure relaxed from parallel spins. With the full k-points, and relaxed only where that promised a gain, this state lies 0.7 meV per Cu below parallel spins. Relaxing this order promised next to no gain, so its structure is the one to which the parallel start relaxed. The list leaves out further states, from +0.3 up.", "The electrons with a U may settle in several states, and this is the lowest that a search found in this cell."]}}